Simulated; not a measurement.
{"formula": "Cr3Ru", "space_group": "P4/mmm", "property": "plasma frequency and Fermi velocity", "method": {"name": "r²SCAN", "program": "The DFT code and BoltzTraP2 26.3.1", "known_error": "In our tests on 28 metals, its plasma frequencies missed the measured ones by 13% in the median and were mostly too high, most of all in the magnets Fe and FeSn, at 1.7 and 2.6 times the measured."}, "notes": ["BoltzTraP2 interpolated the bands from 858 irreducible k-points. The sums over the Fermi surface are at 300 K, without spin–orbit coupling. The plasma frequency is Drude's, unscreened. All electrons are taken to have one mean free path λ, which isn't calculated. Correlations that make electrons heavier are left out.", "These are the figures of the magnetic order that is given, and can change much with that order.", "The remaining notes are on the crystal's structure and ground state.", "r²SCAN puts the magnetic metals Cr, Fe and Co too low in energy beside many of their compounds, so one that has been made can seem unstable, most of all where that element is among its competing phases.", "r²SCAN can give a metal moments that are too large, or that the real one lacks, and can choose the wrong order."], "values": {"plasma_frequency_eV": 3.63, "rms_fermi_velocity_1e5_m_per_s": 2.67, "resistivity_times_mean_free_path_1e-16_ohm_m2": 11.9, "lowest_plasma_frequency_eV": 3.15, "highest_plasma_frequency_eV": 3.85, "resistivity_times_mean_free_path_along_best_axis_1e-16_ohm_m2": 10.4, "resistivity_times_mean_free_path_along_worst_axis_1e-16_ohm_m2": 16.4, "spin_polarisation_of_current_percent": 26}, "structure": {"cell": {"a": 2.927, "c": 6.054}, "sites": [["Cr", "1a", 0, 0, 0], ["Cr", "2h", 0.5, 0.5, 0.2391], ["Ru", "1b", 0, 0, 0.5]], "relaxed_in": "r²SCAN", "starting_structure": "a calculated one from the Alexandria database"}, "ground_state": {"method": "r²SCAN", "program": "dft", "energy_above_hull_meV_per_atom": 122, "magnetic_order": "ferrimagnetic"}, "notes_on_the_results": {"notes": ["The plasma frequency is 3.85 eV in the ab plane and 3.15 along c, with a root mean square of 3.63.", "The resistivity times λ is 10.4 × 10⁻¹⁶ Ω m² in the ab plane and 16.4 along c, with a harmonic mean of 11.9.", "The mean plasma frequency is 2.88 eV for the majority spin and 2.21 eV for the minority spin, which add in squares. In these sums the two spins have 0.82 and 0.10 states per eV and atom, with root-mean-square velocities of 2.24 and 5.03 × 10⁵ m/s. With one relaxation time, the current's spin polarisation is 26%, in favour of the majority spin."]}, "run_times": {"this_property": ["r²SCAN single point with band energies, 5 runs (4 atoms, 4,046 k-points, spin-polarised): from 7 s (bands at 140 k-points) to 19 s (bands at 320 k-points) on 16 vCPUs, summing to 61 s.", "BoltzTraP2, band interpolation and Boltzmann transport, 3 runs (4 atoms, 11 bands): from 10 s (140 irreducible k-points) to 12 s (858 irreducible k-points) on 4 vCPUs, summing to 32 s.", "Together these used 18 vCPU-minutes."]}}